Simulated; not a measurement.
{"formula": "CuV2O6", "space_group": "C2/c", "property": "relaxed structure and formation energy", "method": {"name": "r²SCAN+U (U = 3 eV on Cu and 1 eV on V)", "program": "dft", "known_error": "On oxides, oxysalts and halides of mono- and divalent Cu in our tests, each left out of the fit of its elements' energies, it missed measured formation enthalpies by 0.02 eV per atom on average. Its competing phases and elements may have used one too. Put on one zero, their energies agreed within 0.13 meV per atom in nine of ten, but about one magnetic run in fifty ended in another state."}, "notes": ["A learned potential took the relaxation's first steps, and DFT finished it. No distortion of lower symmetry was looked for, except any that an order of spins or orbitals brings, so the crystal may be unstable against one.", "The hull is built from a list of measured and predicted phases of these elements, in the same method. Most of those were relaxed by a learned potential and then loosely by DFT, which in a few left the potential's cell as it was.", "The energies of the metals with a U, and of O₂, F₂ and Cl₂, each have a shift that is fitted to measured formation enthalpies.", "A label such as O1 counts that element's sites, in the structure's order.", "The formation energy is relative to Cu's fitted energy, V's fitted energy and O₂'s fitted energy.", "In our tests on ten oxides and oxychlorides of divalent Cu, the gap in r²SCAN with a U missed measured ones by 0.4 eV on average, and was from 1.0 too narrow to 0.4 too wide.", "r²SCAN+U can choose the wrong magnetic order, or give one to a crystal that really has none."], "caution": "Some of these results are doubtful; see the notes after them.", "structure": {"cell": {"a": 9.692, "b": 8.643, "c": 5.917, "beta": 107.51}, "sites": [["Cu", "4e", 0, 0.0791, 0.25], ["V", "8f", 0.1991, 0.4096, 0.2299], ["O", "8f", 0.1203, 0.0847, 0.6781], ["O", "8f", 0.1371, 0.4888, 0.9407], ["O", "8f", 0.1439, 0.2283, 0.225]], "relaxed_in": "r²SCAN+U (U = 3 eV on Cu and 1 eV on V)", "before_relaxation": {"source": "a calculated one from the Alexandria database", "space_group": "C2/c", "cell": {"a": 9.791, "b": 8.727, "c": 6.074, "beta": 106.24}, "sites": [["Cu", "4e", 0, 0.0808, 0.25], ["V", "8f", 0.1979, 0.4112, 0.2279], ["O", "8f", 0.1208, 0.0832, 0.6876], ["O", "8f", 0.1367, 0.486, 0.9398], ["O", "8f", 0.1443, 0.2269, 0.2308]]}}, "values": {"formation_energy_eV_per_atom": -1.984, "energy_above_hull_meV_per_atom": 7, "band_gap_eV": 2.26, "gap_is_direct": false, "least_direct_gap_eV": 2.38, "density_g_per_cm3": 3.67, "volume_Å3_per_atom": 13.13, "magnetic_order": "antiferromagnetic", "kind_of_order_is_decided_in_this_method": false, "net_moment_μB_per_formula_unit": 0.0, "dimensions_of_bonding": 3, "is_polar": false, "nearest_neighbours_Å": {"V–O": 1.65, "Cu–O": 1.94}, "neighbours": {"Cu": "6 O (2 at 1.94, 2 at 1.96 and 2 at 2.45 Å) [CuO₆ octahedron, uneven bonds, angles 85 to 97°]", "V": "4 O (1 at 1.65, 1 at 1.67 and 2 at 1.77 Å) [VO₄ tetrahedron, angles 107 to 114°]", "O1": "1 V at 1.67 Å and 2 Cu at 1.96 and 2.45 Å", "O2": "2 V at 1.77 Å (142° apart)", "O3": "1 V at 1.65 Å and 1 Cu at 1.94 Å (V–O–Cu 150°)"}, "shortest_distances_of_other_pairs_Å": {"Cu–V": 3.23, "Cu–Cu": 3.26, "V–V": 3.35}, "lowest_mixture_of_other_formulas": [{"formula": "Cu2V2O7", "space_group": "C2/c", "share_of_atoms": 0.611, "formation_energy_eV_per_atom": -1.791, "structure_is_from": "the Materials Project"}, {"formula": "V2O5", "space_group": "P4/n", "share_of_atoms": 0.389, "formation_energy_eV_per_atom": -2.296, "structure_is_from": "our own calculations"}], "energy_above_that_mixture_meV_per_atom": 4}, "notes_on_the_results": {"notes": ["The lowest orders that were compared lie within 1 meV per magnetic atom of each other, so in this method the crystal would order only below about 10 K, if at all, unless other pairs of spins couple more strongly.", "The crystal lies 7 meV per atom above another structure of this formula, one from the Materials Project in space group P-1. That structure has a formation energy of −1.991 eV per atom and 12.1 Å³ per atom, and is listed with 9 atoms in its primitive cell. On its own mesh of k-points, that structure's gap is 1.9 eV in r²SCAN+U (a full calculation may find another magnetic order, and a gap that differs by about 1 eV).", "The V₂O₅ in the mixture lies 11 meV per atom below a measured form, which is in space group Pmmn (COD 2020756).", "The magnetic order is undecided, since the lowest states are too close to rank with confidence.", "The gap depends on the order: in r²SCAN+U and on the same k-points, another state, with a net moment of 1.0 μB per formula unit, has a gap that is 0.12 eV narrower.", "Occupations of the d shells' natural orbitals, out of 1 for each spin, with U = 3 eV on Cu and 1 eV on V: Cu, majority 0.99 × 3, 0.98 × 2 and minority 0.99 × 3, 0.98, 0.30; V, majority 0.36 × 2, 0.32, 0.29 × 2 and minority 0.36, 0.34, 0.32, 0.29, 0.27.", "The electrons with a U may settle in several states, and this is the lowest that a search found in this cell.", "The band gap is indirect, from a point near k = (0, 0.33, 0.5) to a point near k = (0.65, 0, 0.1). The least direct gap lies at the zone-boundary point k = (1, 0, 0). Here k is in the reciprocal axes of the conventional cell."]}, "run_times": {"relaxation_and_ground_state": ["The learned potential PET-OMat, first guess at the structure, which DFT may not use (18 atoms): 9 s on 4 vCPUs (AMD EPYC).", "r²SCAN+U single point, 10 runs (18 atoms): from 10 s (48 k-points, light settings) to 32 s (50 k-points, spin-polarised, light settings) on 4 vCPUs (AMD EPYC), summing to 3.6 min.", "r²SCAN+U single point, 10 runs (spin-polarised): from 14 s to 42 s (both of those: 36 atoms, 24 k-points, light settings) on 16 vCPUs (AMD EPYC), summing to 3.8 min.", "r²SCAN+U search for the lowest filling of the orbitals, 2 runs (18 atoms, 12 k-points, spin-polarised, light settings): 18 to 42 s each on 4 vCPUs (AMD EPYC).", "r²SCAN+U relaxation (18 atoms, 48 k-points, spin-polarised, 8 steps): 22 s on 16 vCPUs (AMD EPYC).", "r²SCAN+U single point with band energies, 3 runs (18 atoms, 180 k-points, spin-polarised): from 32 s (bands at 15 k-points) to 46 s (bands at 90 k-points) on 16 vCPUs (AMD EPYC), summing to 2.0 min.", "Together these used 2.0 vCPU-hours."]}}